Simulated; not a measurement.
{"subject": "Diffusion of one V adatom on Nb(100)", "series": ["Adatoms on Nb(100), in which the adatom changes", "V adatoms on metals' bcc (100) faces, in which the substrate's metal changes"], "substrate": "The cell has Nb₉₆ and one adatom, in 13.17 × 13.17 Å at 90°, and is 23.7 Å high. It was cut from the bcc crystal (a = 3.294 Å in r²SCAN+rVV10), and its lowest 32 atoms are held. The clean slab was relaxed in each semilocal method, also from one random shake, which found nothing lower by over 0.02 eV. No other reconstruction was tried, whatever the real face does.", "method": {"r²SCAN+rVV10": "Plane-wave PAW in the DFT code, with a cutoff of 450 eV (the middle of a smooth one), 3 × 3 k-points centred on Γ, Gaussian smearing of 0.15 eV extrapolated to zero, and a dipole correction. Spin is collinear, with a free moment. Each site and saddle is converged to 0.03 eV/Å on DFT's own forces, and each saddle's DFT curvature along its path is negative or nearly zero, unless a doubt says otherwise. Forces had an SCF tolerance of 1e-6 eV an atom, which is looser than the default. Each energy had the default, and the program's search for lower electronic states.", "PBEsol": "Converged in the same way at its own lattice constant (-0.7%), with a cutoff of 420 eV. Its points began at r²SCAN+rVV10's, and it had no search of its own for other sites or paths.", "RPBE": "Converged in the same way at its own lattice constant (+1.1%), with a cutoff of 420 eV. Its points began at r²SCAN+rVV10's, and it had no search of its own for other sites or paths.", "search": "The learned potential PET-OMat-S v1.0.0, corrected to this case's 16 r²SCAN+rVV10 points, proposed the structures. From 5 unlike places it found 2 sites and traced 2 paths between sites, and 2 exchanges with one surface atom, of which DFT followed the lowest if it came within about 0.6 eV of the hops. Every energy here is DFT's, but which sites a saddle joins, and the stability of each point in other directions, rest on that corrected potential. An exchange that DFT didn't follow can still end far below the adatom's lowest site.", "left_out": "The energies have no zero-point or thermal part, and no spin–orbit coupling. The cell is neutral, and the surface has no defects but those named."}, "known_errors": ["Against 87 measured barriers on flat faces, mostly of metals, r²SCAN+rVV10's median error is 26% (0.08 eV), more often too high than too low, which misses our mark of 20%. Between cases that share an adatom or a substrate and differ by over 0.1 eV, it has the right order in 169 of 186 pairs, with a mean error of 47% of the mean difference. The measurements have errors too, and those of different laboratories sometimes differ severalfold. On the 67 that all three have, the median errors are 25% in r²SCAN+rVV10, 26% in PBEsol and 19% in RPBE.", "Against 26 measured adsorption energies of metal atoms, nearly all on metals, r²SCAN+rVV10's median error is 26% (0.53 eV; always guessing the measured median gives 15%), and it binds too strongly in 21. That misses our mark of 10%.", "A harder search from other starts, begun on another potential, was made for 24 random cases of this sort. It changed none of 31 barriers by over 0.03 eV, and 2 more had a value in only one of the searches. Rearranged structures are only met by chance, and it met one over 0.1 eV below the usual search's lowest in 1 of those cases. In one its lowest site was 1.6 eV (20%) higher.", "In 15 random cases on flat metals, two more layers with a finer k-mesh and more vacuum changed barriers by a mean of 0.01 eV (2% of their mean size) and at most 0.03 eV, and adsorption energies by a mean of 0.04 eV (1% or less of their mean size) and at most 0.14 eV. In 1 case the larger cell gave no barrier. In one more the two cells' lowest sites were unlike structures, 2.8 eV apart.", "In 11 random cases on flat metals, a wider cell changed barriers by a mean of 0.01 eV (3% of their mean size) and at most 0.07 eV, and adsorption energies by a mean of 0.04 eV (1% of their mean size) and at most 0.11 eV. In one more the two cells' lowest sites were unlike structures, 1.1 eV apart."], "meanings": "An adsorption energy is from the clean slab and the free atom, and is negative where the atom binds. A barrier for hopping is the highest saddle on the lowest route that was found from the adatom's lowest site to a copy of it, less that site's energy. A structure counts as rearranged, and not as a site, if an atom of the slab has left its place, or if the adatom lies over 2 Å below where it would touch the slab from above (by covalent radii).", "energies_eV": {"barrier for hopping, in the easiest direction": {"r²SCAN+rVV10": 0.776, "PBEsol": 0.847, "RPBE": 0.809}, "adsorption energy": {"r²SCAN+rVV10": -4.476, "PBEsol": -5.61, "RPBE": -4.447}}, "agreement_between_methods": ["The barrier for hopping spans 0.071 eV among these 3 methods, or 9% of their mean size.", "The adsorption energy spans 1.163 eV among these 3 methods, or 24% of their mean size.", "They agree on the sign of each energy that more than one of them gives."], "rates_per_second": {"about": "At 25, 100, 250 and 400 °C, for crossing one copy of that saddle from the site that its barrier counts from, by transition-state theory with no tunnelling or recrossing. Every method takes r²SCAN+rVV10's prefactors, which treat the adatom alone, on a held slab, as a quantum harmonic oscillator. The prefactors haven't been checked against measurements, and an error of 0.1 eV in a barrier changes a rate 49-fold at 25 °C and 5.6-fold at 400 °C.", "hopping, in the easiest direction": {"prefactor": "7.4e12, 7.3e12, 7.2e12, 7.1e12 (from vibrations of 4.6, 4.7 and 6.1 THz at the site, and 4.2 and 4.5 THz across the saddle)", "r²SCAN+rVV10": "5.6e-1, 2.4e2, 2.4e5, 1.1e7", "PBEsol": "3.6e-2, 2.6e1, 5.0e4, 3.2e6", "RPBE": "1.6e-1, 8.6e1, 1.2e5, 6.2e6", "fastest_over_slowest": "16, 9.1, 4.8, 3.4"}}, "routes_in_r²SCAN+rVV10": {"barrier for hopping, in the easiest direction": "Routes of this height span the whole plane. On the corrected potential one of them has 2 moves, of 1.7 and 1.7 Å, and advances by (-3.3, 0.0) Å."}, "sites_and_saddles_in_r²SCAN+rVV10": {"lowest site": {"place": "a fourfold hollow", "nearest_neighbours_A": "4 Nb at 2.57, 1 Nb at 3.06", "height_over_the_clean_slab's_outermost_atom_A": 1.53, "most_displaced_atom_of_the_slab": "Nb, by 0.22 Å", "adatom's_Bader_charge_e": -0.15, "adatom's_Hirshfeld_moment_muB": 1.68, "cell's_moment_muB": 1.65, "change_in_the_work_function_eV": -0.01, "atoms_around_the_adatom_A": "V 0.00 0.00 0.00; Nb 1.54 1.54 -1.38; Nb -1.54 -1.54 -1.38; Nb -1.54 1.54 -1.38; Nb 1.54 -1.54 -1.38; Nb 0.00 0.00 -3.06"}, "saddle of the hop": {"energy_over_the_lowest_site_eV": 0.776, "place": "0.7 Å from a fourfold hollow", "nearest_neighbours_A": "2 Nb at 2.49, 1 Nb at 2.79, 2 Nb at 2.86", "height_over_the_clean_slab's_outermost_atom_A": 1.21, "most_displaced_atom_of_the_slab": "Nb, by 0.46 Å", "adatom's_Bader_charge_e": -0.02, "adatom's_Hirshfeld_moment_muB": 2.03, "cell's_moment_muB": 1.2, "change_in_the_work_function_eV": 0.1, "adatom's_rough_share_of_the_motion_along_the_path": 0.77, "atoms_around_the_adatom_A": "V 0.00 0.00 0.00; Nb 0.87 -2.08 -1.06; Nb 0.87 2.08 -1.06; Nb -0.67 0.00 -2.70; Nb -2.15 1.54 -1.10; Nb -2.15 -1.54 -1.11; Nb 2.47 0.00 -2.51"}, "other site 1": {"energy_over_the_lowest_site_eV": 0.485, "place": "a bridge", "nearest_neighbours_A": "2 Nb at 2.25", "height_over_the_clean_slab's_outermost_atom_A": 1.02, "most_displaced_atom_of_the_slab": "Nb, by 0.51 Å", "adatom's_Bader_charge_e": 0.0, "adatom's_Hirshfeld_moment_muB": 1.24, "cell's_moment_muB": 1.25, "change_in_the_work_function_eV": 0.14, "atoms_around_the_adatom_A": "V 0.00 0.00 0.00; Nb 2.11 0.00 -0.79; Nb -2.11 0.00 -0.79; Nb 0.00 1.56 -2.39; Nb 0.00 -1.57 -2.38; Nb 1.60 3.11 -0.96; Nb -1.60 3.11 -0.96; Nb 1.61 -3.12 -0.96; Nb -1.61 -3.12 -0.96"}}, "clean_surface": {"work_function_eV": {"r²SCAN+rVV10": 3.64, "PBEsol": 3.66, "RPBE": 3.39}, "top_layer's_d_band_centre_from_the_Fermi_level_eV": {"r²SCAN+rVV10": {"Nb": 0.66}}}, "free_atom": {"moment_muB": {"r²SCAN+rVV10": 5.0, "PBEsol": 5.0, "RPBE": 5.0}, "has_fractional_occupations_in": ["PBEsol"], "note": "Each is that method's lowest state, while the real atom has 3 unpaired electrons (by ASE's table)."}, "notes_on_the_results": {"doubts": ["The methods give the adatom unlike spins at its lowest site, with 1.7 μB in r²SCAN+rVV10, 0.0 μB in PBEsol and 0.0 μB in RPBE."]}, "run_times": ["r²SCAN+rVV10 relaxation of a bulk metal in the DFT code (1 atoms): 10 s on 8 vCPUs (AMD EPYC).", "r²SCAN+rVV10 relaxation of a clean slab (96 atoms): 1,505 s on 16 vCPUs (AMD EPYC).", "search for sites and paths on the learned potential PET-OMat-S v1.0.0 (97 atoms): 127 s on 8 vCPUs (Intel Xeon).", "r²SCAN+rVV10 single points that steer the search in the DFT code, 3 runs (97 atoms): 31 to 37 s each on one H100.", "search for sites and paths on the learned potential PET-OMat-S v1.0.0, corrected to the DFT points so far, 4 runs (97 atoms): 152 to 183 s each on 8 vCPUs (AMD EPYC, Intel Xeon).", "r²SCAN+rVV10 points that settle a minimum, and its search for lower states, in the DFT code, 2 runs (97 atoms): 89 to 109 s each on one H100.", "r²SCAN+rVV10 points that settle a saddle, and its search for lower states, in the DFT code (97 atoms): 127 s on one H100.", "r²SCAN+rVV10 single point of a clean slab, with the search for lower states, in the DFT code (96 atoms): 2,869 s on 16 vCPUs (Intel Xeon).", "r²SCAN+rVV10 states of a free atom in the DFT code (1 atoms): 68 s on 8 vCPUs (AMD EPYC).", "r²SCAN+rVV10 single points for the adatom's vibrations in the DFT code, 2 runs (97 atoms): 60 to 68 s each on one H100.", "PBEsol relaxation of a bulk metal in the DFT code (1 atoms): 8 s on 8 vCPUs (AMD EPYC).", "PBEsol relaxation of a clean slab, 2 runs (96 atoms): 76 to 498 s each on 16 vCPUs (Intel Xeon).", "PBEsol single point of a clean slab, with the search for lower states, in the DFT code (96 atoms): 527 s on 16 vCPUs (Intel Xeon).", "PBEsol states of a free atom in the DFT code (1 atoms): 22 s on 8 vCPUs (AMD EPYC).", "PBEsol points that settle a minimum, and its search for lower states, in the DFT code (97 atoms): 50 s on one H100.", "PBEsol points that settle a saddle, and its search for lower states, in the DFT code (97 atoms): 81 s on one H100.", "RPBE relaxation of a bulk metal in the DFT code (1 atoms): 8 s on 8 vCPUs (AMD EPYC).", "RPBE relaxation of a clean slab, 2 runs (96 atoms): 34 to 669 s each on 16 vCPUs (AMD EPYC).", "RPBE single point of a clean slab, with the search for lower states, in the DFT code (96 atoms): 440 s on 16 vCPUs (AMD EPYC).", "RPBE states of a free atom in the DFT code (1 atoms): 31 s on 8 vCPUs (AMD EPYC).", "RPBE points that settle a minimum, and its search for lower states, in the DFT code (97 atoms): 86 s on one H100.", "RPBE points that settle a saddle, and its search for lower states, in the DFT code (97 atoms): 72 s on one H100."]}